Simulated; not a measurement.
{"formula": "TiBe12", "space_group": "I4/mmm", "property": "the elastic constants, and the bulk, shear and Young's moduli, in HSE06", "method": {"name": "small strains in HSE06, starting from the crystal as relaxed in HSE06", "program": "dft", "run_in": "HSE06", "as_run": ["The DFT code strained the relaxed crystal in HSE06. Its stresses are corrected for a coarse k-mesh by runs of r²SCAN. r²SCAN has next to no gap there, so a second coarse mesh checks that correction."], "in_general": "The crystal is relaxed in HSE06, with D3 dispersion if its ground state is in HSE06+D3 or has layers, chains or molecules, and strained slightly along each independent direction, in its magnetic order. Each cell's atoms are relaxed on a coarse k-mesh, and r²SCAN's change of stress on a fine one corrects for that, except in magnetic, correlated or nearly gapless insulators. The moduli are Hill's means at 0 K. The DFT code relaxes the crystal and each strained cell's atoms, and gives the stresses. Our own scripts combine them and fit the constants.", "caveats": ["Those differ slightly, which adds to the error of any difference between the runs, and can by itself fail a check."]}, "structure": {"cell": {"a": 7.315, "c": 4.127}, "sites": [["Ti", "2a", 0, 0, 0], ["Be", "8f", 0.25, 0.25, 0.25], ["Be", "8i", 0.3508, 0, 0], ["Be", "8j", 0.2832, 0.5, 0]], "relaxed_in": "HSE06", "starting_structure": "a calculated one from the Materials Project"}, "values": {"bulk_modulus_in_HSE06_in_GPa": 131, "shear_modulus_in_HSE06_in_GPa": 148, "Young's_modulus_in_HSE06_in_GPa": 323}, "notes_on_the_results": {"notes": ["The DFT code strained the relaxed crystal in HSE06. Its stresses are corrected for a coarse k-mesh by runs of r²SCAN. r²SCAN has next to no gap there, so a second coarse mesh checks that correction.", "Elastic constants in GPa (atoms relaxed under strains of about 2%, x along a and y in the plane of a and b): C₁₁ = 376, C₁₂ = −3.2, C₁₃ = 25.6, C₃₃ = 331, C₄₄ = 140, C₆₆ = 124.", "A polycrystal, by Hill's mean: bulk modulus 131 GPa, shear modulus 148 GPa, Young's modulus 323 GPa, Poisson's ratio 0.09.", "With 192 k-points on the coarse mesh in place of 216, the bulk and shear moduli are 131 and 147 GPa, and single strains' stiffnesses move by up to 3%.", "Held at HSE06's lattice and not its own, and with its atoms relaxed, r²SCAN gives a bulk modulus of 132 GPa and a shear modulus of 147 GPa."], "on_the_method": {"caveats": ["With 192 k-points on the coarse mesh in place of 216, the bulk and shear moduli are 131 and 147 GPa, and single strains' stiffnesses move by up to 3%."]}}, "run_times": {"this_calculation": ["r²SCAN relaxation in a fixed cell for the elastic constants, 5 runs (13 atoms, 14×14×14 k-mesh): from 15 s (3 steps) to 45 s (5 steps) on 16 vCPUs, summing to 2.4 min.", "HSE06 relaxation in a fixed cell for the elastic constants, 4 runs (13 atoms, 6×6×6 k-mesh): from 95 s to 3.0 min (both of those: 4 steps) on 16 vCPUs, summing to 8.3 min.", "r²SCAN single point for the elastic constants, 8 runs (13 atoms): from 19 s to 29 s (both of those: 192 k-points) on 4 vCPUs (Intel Xeon), summing to 3.2 min.", "r²SCAN single point for the elastic constants, 4 runs (13 atoms, 14×14×14 k-mesh): 5 to 14 s each on 16 vCPUs (AMD EPYC), summing to 34 s.", "HSE06 single point for the elastic constants, 4 runs (13 atoms, 192 k-points): 27 to 77 s each on 16 vCPUs, summing to 3.2 min.", "Together these used 4.1 vCPU-hours."]}}